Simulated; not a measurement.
{"formula": "TiTaMnRu", "space_group": "P4mm", "property": "Bader charges", "method": {"name": "r²SCAN, with Bader's analysis of the density", "program": "our DFT code", "known_error": "In our tests on over 100 crystals, our DFT code's and VASP's mean charges of an element differed by 0.01 e in the median, and by about 0.3 e at most, in perchlorates, where our DFT code's match a calculation with all the electrons."}, "notes": ["A Bader charge is not an oxidation state: in a salt it's usually smaller, and in an alloy it also counts how the atoms share the space.", "Our own script averages the atoms' charges, and gives any maximum of the density on a bond between two like atoms of a non-metal or metalloid to those atoms.", "Electrons between the atoms, as in an electride, count as an atom's unless the density has a maximum there.", "The values leave out spin–orbit coupling."], "structure": {"cell": {"a": 3.06, "c": 6.122}, "sites": [["Ti", "1a", 0, 0, 0], ["Ta", "1a", 0, 0, 0.481], ["Mn", "1b", 0.5, 0.5, 0.2408], ["Ru", "1b", 0.5, 0.5, 0.7456]], "relaxed_in": "r²SCAN", "starting_structure": "a calculated one from the Alexandria database"}, "values": {"mean_charges_e": {"Ti": 1.35, "Ta": 0.93, "Mn": -0.86, "Ru": -1.42}, "mean_basin_volumes_Å3": {"Ti": 9.5, "Ta": 13.9, "Mn": 14.8, "Ru": 19.0}}, "ground_state": {"method": "r²SCAN", "program": "our DFT code", "energy_above_hull_meV_per_atom": 41, "magnetic_order": "none"}, "run_times": {"this_property": ["Our DFT code, r²SCAN single point with Bader charges (4 atoms, 3,584 k-points): 33 s on 4 vCPUs (AMD EPYC)."]}}